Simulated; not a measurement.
{"formula": "VSb3(PO4)6", "space_group": "P1", "property": "band gap and magnetic moments under pressure", "method": {"name": "r²SCAN+U (U = 1 eV on V), from cells of slightly less and more volume with the shape and atoms relaxed, at 0 K", "program": "dft", "known_error": "In our tests of r²SCAN on nine mostly stiff crystals without moments, the gap's dE/d ln V was on average 1.0 eV from the measured one and its dE/dP 7 meV per GPa, though a soft crystal's error per GPa can be many times that, and those tests say nothing of a magnet's slopes."}, "notes": ["The slopes leave out spin–orbit coupling, which can change them.", "The remaining notes are on the crystal's structure and ground state.", "In our tests on oxides, the gap in r²SCAN with a U missed measured ones by 0.5 eV on average, and was about as often too wide as too narrow.", "r²SCAN+U can choose the wrong magnetic order, or give one to a crystal that really has none.", "With a U, an order of the d orbitals can distort a crystal far more than it really does."], "caution": "Some of these results are doubtful; see the notes after them.", "structure": {"cell": {"a": 8.294, "b": 8.297, "c": 8.869, "alpha": 117.85, "beta": 90.01, "gamma": 119.97}, "sites": [["V", "1a", 0, 0, 0], ["Sb", "1a", 0.207, 0.4169, 0.6265], ["Sb", "1a", 0.5064, 0.0146, 0.5234], ["Sb", "1a", 0.7136, 0.4292, 0.1452], ["P", "1a", 0.1026, 0.5003, 0.3243], ["P", "1a", 0.3151, 0.2146, 0.8228], ["P", "1a", 0.3944, 0.2181, 0.3231], ["P", "1a", 0.6065, 0.9228, 0.8233], ["P", "1a", 0.8215, 0.9262, 0.3225], ["P", "1a", 0.8972, 0.5049, 0.8224], ["O", "1a", 0.0174, 0.0939, 0.4777], ["O", "1a", 0.033, 0.4225, 0.7749], ["O", "1a", 0.0559, 0.3007, 0.1537], ["O", "1a", 0.0747, 0.4617, 0.4807], ["O", "1a", 0.1182, 0.1014, 0.8429], ["O", "1a", 0.2429, 0.0915, 0.15], ["O", "1a", 0.3156, 0.6946, 0.3733], ["O", "1a", 0.3365, 0.0354, 0.6746], ["O", "1a", 0.3484, 0.3841, 0.7747], ["O", "1a", 0.3763, 0.0557, 0.3737], ["O", "1a", 0.3811, 0.4014, 0.4774], ["O", "1a", 0.3889, 0.7389, 0.7761], ["O", "1a", 0.4806, 0.3534, 0.9989], ["O", "1a", 0.6022, 0.342, 0.3103], ["O", "1a", 0.6365, 0.9748, 0.6745], ["O", "1a", 0.6433, 0.1258, 0.9992], ["O", "1a", 0.6765, 0.9942, 0.3726], ["O", "1a", 0.6967, 0.3352, 0.6737], ["O", "1a", 0.7372, 0.7055, 0.3097], ["O", "1a", 0.7399, 0.859, 0.8425], ["O", "1a", 0.8481, 0.9055, 0.1501], ["O", "1a", 0.8699, 0.5141, 0.9981], ["O", "1a", 0.9664, 0.5717, 0.3103], ["O", "1a", 0.9825, 0.7221, 0.8435]], "relaxed_in": "r²SCAN+U (U = 1 eV on V)", "starting_structure": "a calculated one from the Alexandria database"}, "values": {"gap_slope_with_pressure_meV_per_GPa": null, "gap_slope_with_log_volume_eV": null, "least_direct_gap_slope_with_log_volume_eV": -4.57, "log_moment_slope_with_log_volume": 0.0, "hydrostatic_bulk_modulus_GPa": 67.6}, "ground_state": {"method": "r²SCAN+U", "program": "dft", "energy_above_hull_meV_per_atom": 0, "band_gap_eV": 1.48, "band_gap_with_spin_orbit_eV": 1.48, "magnetic_order": "ferromagnetic", "kind_of_order_is_decided_in_this_method": false}, "notes_on_the_results": {"notes": ["With 2% less and more volume (steps of 0.02 in ln V), and the shape and atoms relaxed, in the same magnetic order, the pressure changes by +1.40 and −1.30 GPa, which is a bulk modulus of 67.6 GPa. Each 1% of volume changes a by 0.36%, b by 0.37% and c by 0.30%, and the angles too.", "The r²SCAN+U gap changes by +85 meV when squeezed and by −94 meV when stretched. Those make no single slope. The squeezed side alone gives a dE/d ln V of −4.25 eV and the stretched side −4.72, and neither counts as a result.", "The least direct gap changes by +89 meV when squeezed and by −94 meV when stretched, so its dE/d ln V is −4.57 eV and its dE/dP is 67.6 meV per GPa.", "The integral of the spin density's size, which is 0.06 μB per atom, changes by 0.00% when squeezed and by 0.00% when stretched, so d ln m/d ln V is 0.00. The net moment doesn't change.", "The remaining notes are on the crystal's structure and ground state.", "The crystal's structure is within 0.1 Å of space group R3.", "The crystal's relaxation began in space group R3 with 34 atoms in the primitive cell, and didn't keep that symmetry.", "The magnetic order is undecided, since the lowest states are too close to rank with confidence. The spins lie 8.3 Å or more apart and hardly couple, so they would be paramagnetic at all but the lowest temperatures."]}, "run_times": {"this_property": ["r²SCAN+U relaxation in a fixed cell, 9 runs (34 atoms, 108 k-points, spin-polarised): from 2.0 min (1 step) to 6.7 min (6 steps) on 16 vCPUs (AMD EPYC), summing to 50 min.", "r²SCAN+U single point with band energies, 3 runs (34 atoms, 108 k-points, bands at 49 k-points, spin-polarised): 1.8 to 2.4 min each on 16 vCPUs (AMD EPYC), summing to 6.5 min.", "Together these used 15 vCPU-hours."]}}